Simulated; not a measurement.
{"formula": "La3AlTe6", "space_group": "Cmc2_1", "property": "orbital make-up of the electronic states", "method": {"name": "r²SCAN+rVV10, with Löwdin's projections of the states", "program": "our DFT code", "known_error": "In our tests on 61 crystals, our DFT code and VASP agreed within 0.05 eV on a centre and 1 point on a share nine times in ten, but another choice of orbitals often changes a share by 10 to 60% of itself, and typically moves a centre by 0.1 eV, or by 0.3 for an early metal's d and 0.7 for a metal's p."}, "notes": ["Our DFT code projects the states on free atoms' orbitals, made orthogonal by Löwdin's method, and our own script averages over energy, so counts and shares are approximate.", "A shell's centre is the mean energy of the middle 80% of its filled states, over all its element's atoms, and its marks are the means around their 10% and 90% points. Its count includes its share of the bonds, so a formally empty shell has one too.", "Energies are from the valence-band top, and states are counted down to −12 eV, or −17 for La 5d, Al 3p, Te 5s and Te 5p. A shell may have gaps between its marks, so its centre is a mean and needn't be a level. Weight in a distant band can pull a mark far out, and the centre too.", "The shares of the highest filled and the lowest empty state are means over any states that are degenerate with them. Those within 0.3 eV can differ, since a flatter band nearby can outweigh that state.", "The rest of the states lies in shells that aren't named, such as most elements' outer s, or in no orbital, as between the atoms. Most metals' empty p shells aren't projected on, so their neighbours' counts and shares take in part of that weight.", "The d shell of La is wide enough to take in part of the neighbours' states, so its weight in the filled states can be too high.", "The f shell of La is empty in the free atom, so its count is mixed in from other states, and its weight in the filled states depends much on the projection.", "r²SCAN puts the empty f levels of La too low, so their share of the lowest empty states can be too high.", "These states are calculated without spin–orbit coupling, which would split Te 5p.", "The remaining notes are on the crystal's structure and ground state.", "The gap in r²SCAN+rVV10 is typically 20 to 30% too narrow, by our tests.", "With spin–orbit coupling a gap in r²SCAN+rVV10 is usually too narrow, so it needn't be nearer the real one than the gap without."], "caution": "The crystal's structure or ground state is in some doubt; see the notes after the results.", "structure": {"cell": {"a": 12.517, "b": 15.355, "c": 7.452}, "sites": [["La", "4a", 0, 0.0986, 0], ["La", "8b", 0.1807, 0.4026, 0.1063], ["Al", "4a", 0, 0.2975, 0.647], ["Te", "4a", 0, 0.2789, 0.2981], ["Te", "4a", 0, 0.458, 0.7836], ["Te", "8b", 0.1626, 0.0357, 0.3024], ["Te", "8b", 0.1676, 0.2359, 0.8146]], "relaxed_in": "r²SCAN+rVV10", "starting_structure": "a calculated one from the Alexandria database"}, "values": {"filled_shells": {"La 5d": {"electrons_per_atom": 1.8, "centre_eV": null, "lower_mark_eV": null, "upper_mark_eV": -0.7}, "La 4f": {"electrons_per_atom": 0.2, "centre_eV": -1.04, "lower_mark_eV": -3.5, "upper_mark_eV": -0.2}, "Al 3p": {"electrons_per_atom": 1.8, "centre_eV": null, "lower_mark_eV": null, "upper_mark_eV": -1.5}, "Te 5s": {"electrons_per_atom": 1.7, "centre_eV": -10.25, "lower_mark_eV": -11.0, "upper_mark_eV": -8.9}, "Te 5p": {"electrons_per_atom": 4.5, "centre_eV": -1.78, "lower_mark_eV": -3.5, "upper_mark_eV": -0.5}}, "shares_within_0.3_eV_of_the_valence_band_top_percent": {"Te 5p": 82, "La 5d": 10, "La 4f": 5, "the rest": 2}, "shares_within_0.3_eV_of_the_conduction_band_bottom_percent": {"La 5d": 64, "La 4f": 10, "Te 5p": 8, "Al 3p": 3, "Te 5s": 1, "the rest": 14}, "shares_of_the_highest_filled_state_percent": {"Te 5p": 88, "La 4f": 8, "La 5d": 2, "the rest": 2}, "shares_of_the_lowest_empty_state_percent": {"La 5d": 74, "Te 5p": 6, "La 4f": 5, "Al 3p": 2, "Te 5s": 1, "the rest": 12}}, "ground_state": {"method": "r²SCAN+rVV10", "program": "our DFT code", "energy_above_hull_meV_per_atom": 30, "magnetic_order": "none"}, "notes_on_the_results": {"notes": ["Part of La 5d lies far down, among the s bands, which pull its lower mark down to −8.6 eV, and can pull its centre too, which comes out at −2.38 eV, so neither is given as a value.", "Part of Al 3p lies far down, among the s bands, which pull its lower mark down to −10.5 eV, and can pull its centre too, which comes out at −4.73 eV, so neither is given as a value.", "The remaining notes are on the crystal's structure and ground state.", "The ground state's band edges weren't searched for again with spin–orbit coupling, so its gap with that may be too wide."]}, "run_times": {"this_property": ["Our DFT code, r²SCAN+rVV10 single point with density of states (20 atoms, 36 k-points, 288-point k-mesh for the density of states): 3.3 min on 16 vCPUs (AMD EPYC)."]}}